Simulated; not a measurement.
{"series": "A molecule breaks one of a surface atom's bonds (the etchant: HF; the proton's relay: none; the surface: Si₀.₅Ge₀.₅(100)-(2×1), with one H on each dimer atom; the site: 5; the bond: to *SiH (a dimer bond); the atom's bonds to the solid: 3)", "what_changes": "the atom's end groups", "about": "These values are gathered from the members' own records, and the series may have further members that aren't given here. A pair of members is compared in the methods that have both. The methods disagree on it if two put it in opposite orders, each by more than any stated margin, and it's otherwise too close to tell if one is within that margin. Signs are counted likewise. A percentage is null where the mean size is within the margin. Agreement between methods doesn't show that they're right.", "quantities": [{"quantity": "the barrier from the lowest earlier minimum on the surface to the saddle, in eV", "methods_and_checks": ["Plane-wave PAW DFT on slabs in VASP 6.6.1, with no zero-point terms. A learned potential proposed the structures, r²SCAN+rVV10 converged them, and any other method is a single point on those. Where 17 saddles from the same search were set against experiments, mostly for small molecules on silicon and metals, r²SCAN+rVV10's energy from the gas was off by 0.38 eV on average (70% of their mean size), and too low in 16. Against seven measured activation energies of eliminations from silanes, halodisilanes and germanes in the gas, r²SCAN+rVV10 with zero-point terms was off by 0.18 eV on average (8%), and missed our mark on the changes between like reactions (0.28 eV off, or about 100% of their mean size). On those molecules ωB97M-V (7%) and CCSD(T) (5%) met our marks. The highest step of one atom's removal didn't predict the measured activation energies of eight whole etches of Si and SiO₂, and missed our mark. Three of those, all by halogens or their atoms, had a stage for which no path to a stable product was found, and the other five were off by 0.8 eV on average (about 80%). These checks, and any counts of repeated searches, are from calculations in our DFT code, another code. The quickest 26 of 28 steps that were searched afresh in both codes had the same sort of outcome, though in one a search found only a part of the path. Their r²SCAN+rVV10 barriers and other energies differed by a mean 0.018 eV (under 2%), and by at most 0.05 eV but for two reaction energies (0.13 and 0.28 eV), whose searches probably found different products. The other 2 weren't compared. RPBE has no dispersion term, so can put a state that dispersion binds, as it does a large adsorbed molecule, far too high. The methods' agreement is therefore also counted without it. A value “on a cluster” is a hybrid's on the slab, corrected to the named method on a cluster that is cut from it, and so isn't independent of that hybrid's."], "members": [{"member": "F", "note": "Its own record lists a doubt.", "r²SCAN+rVV10": 1.61, "HSE06-D3(BJ)": 1.66, "rev-vdW-DF2": 1.5, "RPBE": 1.53, "ωB97M-V on a cluster": 1.75}, {"member": "H", "note": "Its own record lists a doubt.", "r²SCAN+rVV10": 1.57, "HSE06-D3(BJ)": 1.62, "rev-vdW-DF2": 1.41, "RPBE": 1.45, "ωB97M-V on a cluster": 1.72}], "agreement": {"margin": 0.03, "all methods but RPBE and ωB97M-V on a cluster": {"on_each_member's_sign": {"agree": 2, "disagree": 0}, "on_each_pair's_order": {"agree": 1, "disagree": 0}}, "all methods": {"on_each_member's_sign": {"agree": 2, "disagree": 0}, "on_each_pair's_order": {"agree": 0, "disagree": 0, "too_close_to_tell": 1}}, "HSE06-D3(BJ) against r²SCAN+rVV10": {"on_each_member's_sign": {"agree": 2, "disagree": 0}, "on_each_pair's_order": {"agree": 1, "disagree": 0}, "mean_difference": 0.05, "mean_absolute_difference_as_percent_of_the_mean_size": 3.1, "mean_absolute_difference_in_changes_between_members_as_percent_of_their_mean_size": 0.0}, "rev-vdW-DF2 against r²SCAN+rVV10": {"on_each_member's_sign": {"agree": 2, "disagree": 0}, "on_each_pair's_order": {"agree": 1, "disagree": 0}, "mean_difference": -0.135, "mean_absolute_difference_as_percent_of_the_mean_size": 8.5, "mean_absolute_difference_in_changes_between_members_as_percent_of_their_mean_size": 125.0}, "RPBE against r²SCAN+rVV10": {"on_each_member's_sign": {"agree": 2, "disagree": 0}, "on_each_pair's_order": {"agree": 1, "disagree": 0}, "mean_difference": -0.1, "mean_absolute_difference_as_percent_of_the_mean_size": 6.3, "mean_absolute_difference_in_changes_between_members_as_percent_of_their_mean_size": 100.0}, "ωB97M-V on a cluster against r²SCAN+rVV10": {"on_each_member's_sign": {"agree": 2, "disagree": 0}, "on_each_pair's_order": {"agree": 0, "disagree": 0, "too_close_to_tell": 1}, "mean_difference": 0.145, "mean_absolute_difference_as_percent_of_the_mean_size": 9.1, "mean_absolute_difference_in_changes_between_members_as_percent_of_their_mean_size": 25.0}}}, {"quantity": "the largest rise on the whole way from the reactants to the products, any desorption included, in eV", "methods_and_checks": ["Plane-wave PAW DFT on slabs in VASP 6.6.1, with no zero-point terms. A learned potential proposed the structures, r²SCAN+rVV10 converged them, and any other method is a single point on those. Where 17 saddles from the same search were set against experiments, mostly for small molecules on silicon and metals, r²SCAN+rVV10's energy from the gas was off by 0.38 eV on average (70% of their mean size), and too low in 16. Against seven measured activation energies of eliminations from silanes, halodisilanes and germanes in the gas, r²SCAN+rVV10 with zero-point terms was off by 0.18 eV on average (8%), and missed our mark on the changes between like reactions (0.28 eV off, or about 100% of their mean size). On those molecules ωB97M-V (7%) and CCSD(T) (5%) met our marks. The highest step of one atom's removal didn't predict the measured activation energies of eight whole etches of Si and SiO₂, and missed our mark. Three of those, all by halogens or their atoms, had a stage for which no path to a stable product was found, and the other five were off by 0.8 eV on average (about 80%). These checks, and any counts of repeated searches, are from calculations in our DFT code, another code. The quickest 26 of 28 steps that were searched afresh in both codes had the same sort of outcome, though in one a search found only a part of the path. Their r²SCAN+rVV10 barriers and other energies differed by a mean 0.018 eV (under 2%), and by at most 0.05 eV but for two reaction energies (0.13 and 0.28 eV), whose searches probably found different products. The other 2 weren't compared. RPBE has no dispersion term, so can put a state that dispersion binds, as it does a large adsorbed molecule, far too high. The methods' agreement is therefore also counted without it. A value “on a cluster” is a hybrid's on the slab, corrected to the named method on a cluster that is cut from it, and so isn't independent of that hybrid's."], "members": [{"member": "F", "note": "Its own record lists a doubt.", "r²SCAN+rVV10": 1.61, "HSE06-D3(BJ)": 1.66, "rev-vdW-DF2": 1.5, "RPBE": 1.53, "ωB97M-V on a cluster": 1.75}, {"member": "H", "note": "Its own record lists a doubt.", "r²SCAN+rVV10": 1.57, "HSE06-D3(BJ)": 1.62, "rev-vdW-DF2": 1.41, "RPBE": 1.48, "ωB97M-V on a cluster": 1.72}], "agreement": {"margin": 0.03, "all methods but RPBE and ωB97M-V on a cluster": {"on_each_member's_sign": {"agree": 2, "disagree": 0}, "on_each_pair's_order": {"agree": 1, "disagree": 0}}, "all methods": {"on_each_member's_sign": {"agree": 2, "disagree": 0}, "on_each_pair's_order": {"agree": 0, "disagree": 0, "too_close_to_tell": 1}}, "HSE06-D3(BJ) against r²SCAN+rVV10": {"on_each_member's_sign": {"agree": 2, "disagree": 0}, "on_each_pair's_order": {"agree": 1, "disagree": 0}, "mean_difference": 0.05, "mean_absolute_difference_as_percent_of_the_mean_size": 3.1, "mean_absolute_difference_in_changes_between_members_as_percent_of_their_mean_size": 0.0}, "rev-vdW-DF2 against r²SCAN+rVV10": {"on_each_member's_sign": {"agree": 2, "disagree": 0}, "on_each_pair's_order": {"agree": 1, "disagree": 0}, "mean_difference": -0.135, "mean_absolute_difference_as_percent_of_the_mean_size": 8.5, "mean_absolute_difference_in_changes_between_members_as_percent_of_their_mean_size": 125.0}, "RPBE against r²SCAN+rVV10": {"on_each_member's_sign": {"agree": 2, "disagree": 0}, "on_each_pair's_order": {"agree": 1, "disagree": 0}, "mean_difference": -0.085, "mean_absolute_difference_as_percent_of_the_mean_size": 5.3, "mean_absolute_difference_in_changes_between_members_as_percent_of_their_mean_size": 25.0}, "ωB97M-V on a cluster against r²SCAN+rVV10": {"on_each_member's_sign": {"agree": 2, "disagree": 0}, "on_each_pair's_order": {"agree": 0, "disagree": 0, "too_close_to_tell": 1}, "mean_difference": 0.145, "mean_absolute_difference_as_percent_of_the_mean_size": 9.1, "mean_absolute_difference_in_changes_between_members_as_percent_of_their_mean_size": 25.0}}}, {"quantity": "the saddle's energy from the gas, in eV", "methods_and_checks": ["Plane-wave PAW DFT on slabs in VASP 6.6.1, with no zero-point terms. A learned potential proposed the structures, r²SCAN+rVV10 converged them, and any other method is a single point on those. Where 17 saddles from the same search were set against experiments, mostly for small molecules on silicon and metals, r²SCAN+rVV10's energy from the gas was off by 0.38 eV on average (70% of their mean size), and too low in 16. Against seven measured activation energies of eliminations from silanes, halodisilanes and germanes in the gas, r²SCAN+rVV10 with zero-point terms was off by 0.18 eV on average (8%), and missed our mark on the changes between like reactions (0.28 eV off, or about 100% of their mean size). On those molecules ωB97M-V (7%) and CCSD(T) (5%) met our marks. The highest step of one atom's removal didn't predict the measured activation energies of eight whole etches of Si and SiO₂, and missed our mark. Three of those, all by halogens or their atoms, had a stage for which no path to a stable product was found, and the other five were off by 0.8 eV on average (about 80%). These checks, and any counts of repeated searches, are from calculations in our DFT code, another code. The quickest 26 of 28 steps that were searched afresh in both codes had the same sort of outcome, though in one a search found only a part of the path. Their r²SCAN+rVV10 barriers and other energies differed by a mean 0.018 eV (under 2%), and by at most 0.05 eV but for two reaction energies (0.13 and 0.28 eV), whose searches probably found different products. The other 2 weren't compared. RPBE has no dispersion term, so can put a state that dispersion binds, as it does a large adsorbed molecule, far too high. The methods' agreement is therefore also counted without it. A value “on a cluster” is a hybrid's on the slab, corrected to the named method on a cluster that is cut from it, and so isn't independent of that hybrid's."], "members": [{"member": "F", "note": "Its own record lists a doubt.", "r²SCAN+rVV10": 1.03, "HSE06-D3(BJ)": 1.17, "rev-vdW-DF2": 0.97, "RPBE": 1.34, "ωB97M-V on a cluster": 1.24}, {"member": "H", "note": "Its own record lists a doubt.", "r²SCAN+rVV10": 1.33, "HSE06-D3(BJ)": 1.42, "rev-vdW-DF2": 1.21, "RPBE": 1.48, "ωB97M-V on a cluster": 1.52}], "agreement": {"margin": 0.03, "all methods but RPBE and ωB97M-V on a cluster": {"on_each_member's_sign": {"agree": 2, "disagree": 0}, "on_each_pair's_order": {"agree": 1, "disagree": 0}}, "all methods": {"on_each_member's_sign": {"agree": 2, "disagree": 0}, "on_each_pair's_order": {"agree": 1, "disagree": 0}}, "HSE06-D3(BJ) against r²SCAN+rVV10": {"on_each_member's_sign": {"agree": 2, "disagree": 0}, "on_each_pair's_order": {"agree": 1, "disagree": 0}, "mean_difference": 0.115, "mean_absolute_difference_as_percent_of_the_mean_size": 9.7, "mean_absolute_difference_in_changes_between_members_as_percent_of_their_mean_size": 16.7}, "rev-vdW-DF2 against r²SCAN+rVV10": {"on_each_member's_sign": {"agree": 2, "disagree": 0}, "on_each_pair's_order": {"agree": 1, "disagree": 0}, "mean_difference": -0.09, "mean_absolute_difference_as_percent_of_the_mean_size": 7.6, "mean_absolute_difference_in_changes_between_members_as_percent_of_their_mean_size": 20.0}, "RPBE against r²SCAN+rVV10": {"on_each_member's_sign": {"agree": 2, "disagree": 0}, "on_each_pair's_order": {"agree": 1, "disagree": 0}, "mean_difference": 0.23, "mean_absolute_difference_as_percent_of_the_mean_size": 19.5, "mean_absolute_difference_in_changes_between_members_as_percent_of_their_mean_size": 53.3}, "ωB97M-V on a cluster against r²SCAN+rVV10": {"on_each_member's_sign": {"agree": 2, "disagree": 0}, "on_each_pair's_order": {"agree": 1, "disagree": 0}, "mean_difference": 0.2, "mean_absolute_difference_as_percent_of_the_mean_size": 16.9, "mean_absolute_difference_in_changes_between_members_as_percent_of_their_mean_size": 6.7}}}, {"quantity": "the adsorption energy, in eV", "methods_and_checks": ["Plane-wave PAW DFT on slabs in VASP 6.6.1, with no zero-point terms. A learned potential proposed the structures, r²SCAN+rVV10 converged them, and any other method is a single point on those. Where 17 saddles from the same search were set against experiments, mostly for small molecules on silicon and metals, r²SCAN+rVV10's energy from the gas was off by 0.38 eV on average (70% of their mean size), and too low in 16. Against seven measured activation energies of eliminations from silanes, halodisilanes and germanes in the gas, r²SCAN+rVV10 with zero-point terms was off by 0.18 eV on average (8%), and missed our mark on the changes between like reactions (0.28 eV off, or about 100% of their mean size). On those molecules ωB97M-V (7%) and CCSD(T) (5%) met our marks. The highest step of one atom's removal didn't predict the measured activation energies of eight whole etches of Si and SiO₂, and missed our mark. Three of those, all by halogens or their atoms, had a stage for which no path to a stable product was found, and the other five were off by 0.8 eV on average (about 80%). These checks, and any counts of repeated searches, are from calculations in our DFT code, another code. The quickest 26 of 28 steps that were searched afresh in both codes had the same sort of outcome, though in one a search found only a part of the path. Their r²SCAN+rVV10 barriers and other energies differed by a mean 0.018 eV (under 2%), and by at most 0.05 eV but for two reaction energies (0.13 and 0.28 eV), whose searches probably found different products. The other 2 weren't compared. RPBE has no dispersion term, so can put a state that dispersion binds, as it does a large adsorbed molecule, far too high. The methods' agreement is therefore also counted without it. A value “on a cluster” is a hybrid's on the slab, corrected to the named method on a cluster that is cut from it, and so isn't independent of that hybrid's."], "members": [{"member": "F", "note": "Its own record lists a doubt.", "r²SCAN+rVV10": -0.57, "HSE06-D3(BJ)": -0.49, "rev-vdW-DF2": -0.52, "RPBE": -0.19, "ωB97M-V on a cluster": -0.5}, {"member": "H", "note": "Its own record lists a doubt.", "r²SCAN+rVV10": -0.24, "HSE06-D3(BJ)": -0.19, "rev-vdW-DF2": -0.2, "RPBE": 0.03, "ωB97M-V on a cluster": -0.2}], "agreement": {"margin": 0.03, "all methods but RPBE and ωB97M-V on a cluster": {"on_each_member's_sign": {"agree": 2, "disagree": 0}, "on_each_pair's_order": {"agree": 1, "disagree": 0}}, "all methods": {"on_each_member's_sign": {"agree": 1, "disagree": 0, "too_close_to_tell": 1}, "on_each_pair's_order": {"agree": 1, "disagree": 0}}, "HSE06-D3(BJ) against r²SCAN+rVV10": {"on_each_member's_sign": {"agree": 2, "disagree": 0}, "on_each_pair's_order": {"agree": 1, "disagree": 0}, "mean_difference": 0.065, "mean_absolute_difference_as_percent_of_the_mean_size": 16.0, "mean_absolute_difference_in_changes_between_members_as_percent_of_their_mean_size": 9.1}, "rev-vdW-DF2 against r²SCAN+rVV10": {"on_each_member's_sign": {"agree": 2, "disagree": 0}, "on_each_pair's_order": {"agree": 1, "disagree": 0}, "mean_difference": 0.045, "mean_absolute_difference_as_percent_of_the_mean_size": 11.1, "mean_absolute_difference_in_changes_between_members_as_percent_of_their_mean_size": 3.0}, "RPBE against r²SCAN+rVV10": {"on_each_member's_sign": {"agree": 1, "disagree": 0, "too_close_to_tell": 1}, "on_each_pair's_order": {"agree": 1, "disagree": 0}, "mean_difference": 0.325, "mean_absolute_difference_as_percent_of_the_mean_size": 80.2, "mean_absolute_difference_in_changes_between_members_as_percent_of_their_mean_size": 33.3}, "ωB97M-V on a cluster against r²SCAN+rVV10": {"on_each_member's_sign": {"agree": 2, "disagree": 0}, "on_each_pair's_order": {"agree": 1, "disagree": 0}, "mean_difference": 0.055, "mean_absolute_difference_as_percent_of_the_mean_size": 13.6, "mean_absolute_difference_in_changes_between_members_as_percent_of_their_mean_size": 9.1}}}, {"quantity": "the reaction energy, in eV", "methods_and_checks": ["Plane-wave PAW DFT on slabs in VASP 6.6.1, with no zero-point terms. A learned potential proposed the structures, r²SCAN+rVV10 converged them, and any other method is a single point on those. Where 17 saddles from the same search were set against experiments, mostly for small molecules on silicon and metals, r²SCAN+rVV10's energy from the gas was off by 0.38 eV on average (70% of their mean size), and too low in 16. Against seven measured activation energies of eliminations from silanes, halodisilanes and germanes in the gas, r²SCAN+rVV10 with zero-point terms was off by 0.18 eV on average (8%), and missed our mark on the changes between like reactions (0.28 eV off, or about 100% of their mean size). On those molecules ωB97M-V (7%) and CCSD(T) (5%) met our marks. The highest step of one atom's removal didn't predict the measured activation energies of eight whole etches of Si and SiO₂, and missed our mark. Three of those, all by halogens or their atoms, had a stage for which no path to a stable product was found, and the other five were off by 0.8 eV on average (about 80%). These checks, and any counts of repeated searches, are from calculations in our DFT code, another code. The quickest 26 of 28 steps that were searched afresh in both codes had the same sort of outcome, though in one a search found only a part of the path. Their r²SCAN+rVV10 barriers and other energies differed by a mean 0.018 eV (under 2%), and by at most 0.05 eV but for two reaction energies (0.13 and 0.28 eV), whose searches probably found different products. The other 2 weren't compared. RPBE has no dispersion term, so can put a state that dispersion binds, as it does a large adsorbed molecule, far too high. The methods' agreement is therefore also counted without it. A value “on a cluster” is a hybrid's on the slab, corrected to the named method on a cluster that is cut from it, and so isn't independent of that hybrid's."], "members": [{"member": "F", "note": "Its own record lists a doubt.", "r²SCAN+rVV10": -0.8, "HSE06-D3(BJ)": -0.6, "rev-vdW-DF2": -0.69, "RPBE": -0.27, "ωB97M-V on a cluster": -0.77}, {"member": "H", "note": "Its own record lists a doubt. It's to the lowest product found. The path's own is -0.48 eV in r²SCAN+rVV10. ", "r²SCAN+rVV10": -0.58, "HSE06-D3(BJ)": -0.41, "rev-vdW-DF2": -0.51, "RPBE": -0.12}], "agreement": {"margin": 0.03, "all methods but RPBE and ωB97M-V on a cluster": {"on_each_member's_sign": {"agree": 2, "disagree": 0}, "on_each_pair's_order": {"agree": 1, "disagree": 0}}, "all methods": {"on_each_member's_sign": {"agree": 2, "disagree": 0}, "on_each_pair's_order": {"agree": 1, "disagree": 0}}, "HSE06-D3(BJ) against r²SCAN+rVV10": {"on_each_member's_sign": {"agree": 2, "disagree": 0}, "on_each_pair's_order": {"agree": 1, "disagree": 0}, "mean_difference": 0.185, "mean_absolute_difference_as_percent_of_the_mean_size": 26.8, "mean_absolute_difference_in_changes_between_members_as_percent_of_their_mean_size": 13.6}, "rev-vdW-DF2 against r²SCAN+rVV10": {"on_each_member's_sign": {"agree": 2, "disagree": 0}, "on_each_pair's_order": {"agree": 1, "disagree": 0}, "mean_difference": 0.09, "mean_absolute_difference_as_percent_of_the_mean_size": 13.0, "mean_absolute_difference_in_changes_between_members_as_percent_of_their_mean_size": 18.2}, "RPBE against r²SCAN+rVV10": {"on_each_member's_sign": {"agree": 2, "disagree": 0}, "on_each_pair's_order": {"agree": 1, "disagree": 0}, "mean_difference": 0.495, "mean_absolute_difference_as_percent_of_the_mean_size": 71.7, "mean_absolute_difference_in_changes_between_members_as_percent_of_their_mean_size": 31.8}}}]}